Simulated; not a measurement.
{"formula": "YIr2", "space_group": "Fd-3m", "property": "an error bar on a formation energy", "method": {"name": "BEEF-vdW's ensemble, starting from the crystal as relaxed in r²SCAN", "program": "VASP 6.6.1", "settings": {"compare": "elements"}, "run_in": "BEEF-vdW", "as_run": ["Energies in BEEF-vdW, by VASP. Each spread is one standard deviation over its ensemble of functionals, with the structures and densities held.", "The crystal was relaxed again in BEEF-vdW, without spin, as its ground state had no moments, and its volume grew by 2.5%."], "by_quantity": ["formation energy: BEEF-vdW, with its ensemble's spread"], "in_general": "The crystal, its elements and competing phases are relaxed in BEEF-vdW, which has an ensemble of variants (Wellendorff et al., 2012). All variants are GGAs with the same dispersion, so their spread misses shared errors. Of our 124 nonmagnetic compounds, 65% had a measured enthalpy within one spread. BEEF-vdW's formation enthalpies averaged 0.18 eV per atom too shallow for insulators, 0.12 for carbides, nitrides and borides, and about right for intermetallics. VASP gives the energies, their parts, forces and stresses, and ASE makes the ensemble's members from the parts. Our own scripts step the structures to their minima, take differences between phases, and work out the members' spread and shares."}, "notes": ["Energies in BEEF-vdW, by VASP. Each spread is one standard deviation over its ensemble of functionals, with the structures and densities held.", "It wasn't set against any competing phase."], "values": {"formation_energy_in_BEEF-vdW_in_eV_per_atom": -0.81, "spread_of_the_formation_energy_over_BEEF-vdW's_ensemble_in_eV_per_atom": 0.128}, "structure": {"origin_choice": 2, "cell": {"a": 7.539}, "sites": [["Y", "8a", 0.125, 0.125, 0.125], ["Ir", "16d", 0.5, 0.5, 0.5]], "relaxed_in": "r²SCAN", "starting_structure": "a measured one from the Crystallography Open Database"}, "notes_on_the_results": {"notes": ["The crystal was relaxed again in BEEF-vdW, without spin, as its ground state had no moments, and its volume grew by 2.5%.", "Formation energy: −0.810 eV per atom, with a spread of 0.128, from hcp Y (space group P6_3/mmc) and fcc Ir (space group Fm-3m)."], "on_the_method": {"uncertainty_of_the_calculation": {"formation energy": "0.13 eV per atom"}}}, "run_times": {"this_calculation": ["VASP, BEEF-vdW single point, 2 runs (6 atoms): 14 s (4×4×4 k-mesh, light settings) and 61 s (432 k-points) on 16 vCPUs (AMD EPYC).", "The learned potential PET-OMat, finite-difference Hessian to precondition DFT's relaxation (6 atoms): 9 s on 4 vCPUs (AMD EPYC).", "VASP, BEEF-vdW relaxation (6 atoms, 6×6×6 k-mesh, 3 steps): 87 s on 16 vCPUs (AMD EPYC).", "VASP, BEEF-vdW single point with its error ensemble, 3 runs: from 21 s (1 atom, 19×19×19 k-mesh) to 54 s (6 atoms, 432 k-points) on 16 vCPUs, summing to 1.8 min.", "Together these used 73 vCPU-minutes."]}}